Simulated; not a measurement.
{"series": "GaN with 8 Lu on cation sites, in a cell of 48 formula units, as a film", "what_changes": "the strain", "about": "These values are gathered from the members' own records, and the series may have further members that aren't given here. A pair of members is compared in the methods that have both. The methods disagree on it if two put it in opposite orders, each by more than any stated margin, and it's otherwise too close to tell if one is within that margin. Signs are counted likewise. A percentage is null where the mean size is within the margin. Agreement between methods doesn't show that they're right.", "quantities": [{"quantity": "the wurtzite phase's gap, in eV", "methods_and_checks": ["DFT, from structures that the learned potential PET-MAD proposed. Each semilocal functional has its own relaxations, and any other method is a single point on those of r²SCAN+rVV10. A film is a bulk cell, strained from its own composition's stress-free wurtzite phase. The gap counts a defect's level. The nearest checks against measurements follow. The HSE06 gap, against AlScN, AlBN, AlYN and ZnMgO films: 12% off on 13 values (mark 10%); the changes are 39% off; 7 of 8 go the right way. This missed our marks."], "members": [{"member": "-3%", "r²SCAN+rVV10": 2.58, "r²SCAN": 2.58, "PBEsol": 2.11, "LDA": 2.33, "HSE06": 3.44}, {"member": "-2%", "r²SCAN+rVV10": 2.57, "r²SCAN": 2.57, "PBEsol": 2.11, "LDA": 2.34, "HSE06": 3.43}, {"member": "-1%", "r²SCAN+rVV10": 2.55, "r²SCAN": 2.55, "PBEsol": 2.1, "LDA": 2.32, "HSE06": 3.4}, {"member": "0%", "r²SCAN+rVV10": 2.42, "r²SCAN": 2.42, "PBEsol": 1.98, "LDA": 2.21, "HSE06": 3.26}, {"member": "1%", "r²SCAN+rVV10": 2.26, "r²SCAN": 2.26, "PBEsol": 1.83, "LDA": 2.05, "HSE06": 3.1}, {"member": "2%", "r²SCAN+rVV10": 2.1, "r²SCAN": 2.1, "PBEsol": 1.67, "LDA": 1.89, "HSE06": 2.94}, {"member": "3%", "r²SCAN+rVV10": 1.94, "r²SCAN": 1.94, "PBEsol": 1.52, "LDA": 1.73, "HSE06": 2.78}], "agreement": {"margin": 0.03, "all methods": {"on_each_member's_sign": {"agree": 7, "disagree": 0}, "on_each_pair's_order": {"agree": 18, "disagree": 0, "too_close_to_tell": 3}}, "r²SCAN against r²SCAN+rVV10": {"on_each_member's_sign": {"agree": 7, "disagree": 0}, "on_each_pair's_order": {"agree": 18, "disagree": 0, "too_close_to_tell": 3}, "mean_difference": 0.0, "mean_absolute_difference_as_percent_of_the_mean_size": 0.0, "mean_absolute_difference_in_changes_between_members_as_percent_of_their_mean_size": 0.0}, "PBEsol against r²SCAN+rVV10": {"on_each_member's_sign": {"agree": 7, "disagree": 0}, "on_each_pair's_order": {"agree": 18, "disagree": 0, "too_close_to_tell": 3}, "mean_difference": -0.443, "mean_absolute_difference_as_percent_of_the_mean_size": 18.9, "mean_absolute_difference_in_changes_between_members_as_percent_of_their_mean_size": 7.3}, "LDA against r²SCAN+rVV10": {"on_each_member's_sign": {"agree": 7, "disagree": 0}, "on_each_pair's_order": {"agree": 18, "disagree": 0, "too_close_to_tell": 3}, "mean_difference": -0.221, "mean_absolute_difference_as_percent_of_the_mean_size": 9.4, "mean_absolute_difference_in_changes_between_members_as_percent_of_their_mean_size": 5.7}, "HSE06 against r²SCAN+rVV10": {"on_each_member's_sign": {"agree": 7, "disagree": 0}, "on_each_pair's_order": {"agree": 18, "disagree": 0, "too_close_to_tell": 3}, "mean_difference": 0.847, "mean_absolute_difference_as_percent_of_the_mean_size": 36.1, "mean_absolute_difference_in_changes_between_members_as_percent_of_their_mean_size": 3.5}}}, {"quantity": "the barrier to uniform reversal by the layered hexagonal structure, in meV per formula unit", "methods_and_checks": ["DFT, from structures that the learned potential PET-MAD proposed. Each semilocal functional has its own relaxations, and any other method is a single point on those of r²SCAN+rVV10. A film is a bulk cell, strained from its own composition's stress-free wurtzite phase. A barrier is its top over the starting state, so it leaves out the larger climb from any lower structure on the way. Barriers have no measured values. The nearest checks against measurements follow, for r²SCAN+rVV10. The steepest slope of a uniform reversal's energy against its polarisation, in stress-free cells, against alloy films' coercive fields: 4.0 times as large on 9 values (mark 50%). This missed our marks. In clamped AlScN it's 6 times. Films switch by nuclei and moving walls. That slope's relative changes, against those of coercive fields: the changes are 39% off; 12 of 14 go the right way. This met our marks."], "members": [{"member": "-3%", "r²SCAN+rVV10": 578.9, "r²SCAN": 555.7, "PBEsol": 545.5, "LDA": 578.8, "HSE06": 556.9}, {"member": "-2%", "r²SCAN+rVV10": 554.5, "r²SCAN": 528.4, "PBEsol": 523.6, "LDA": 554.4, "HSE06": 542.1}, {"member": "-1%", "r²SCAN+rVV10": 507.4, "r²SCAN": 496.8, "PBEsol": 481.1, "LDA": 507.0, "HSE06": 509.0}, {"member": "0%", "r²SCAN+rVV10": 455.3, "r²SCAN": 450.5, "PBEsol": 431.3, "LDA": 452.6, "HSE06": 462.5}, {"member": "1%", "r²SCAN+rVV10": 405.5, "r²SCAN": 405.1, "PBEsol": 383.1, "LDA": 400.4, "HSE06": 416.6}, {"member": "2%", "r²SCAN+rVV10": 359.1, "r²SCAN": 362.1, "PBEsol": 338.2, "LDA": 352.1, "HSE06": 373.3}, {"member": "3%", "r²SCAN+rVV10": 315.7, "r²SCAN": 321.5, "PBEsol": 296.3, "LDA": 307.3, "HSE06": 332.5}], "agreement": {"margin": 2.0, "all methods": {"on_each_member's_sign": {"agree": 7, "disagree": 0}, "on_each_pair's_order": {"agree": 21, "disagree": 0}}, "r²SCAN against r²SCAN+rVV10": {"on_each_member's_sign": {"agree": 7, "disagree": 0}, "on_each_pair's_order": {"agree": 21, "disagree": 0}, "mean_difference": -8.04, "mean_absolute_difference_as_percent_of_the_mean_size": 2.3, "mean_absolute_difference_in_changes_between_members_as_percent_of_their_mean_size": 12.3}, "PBEsol against r²SCAN+rVV10": {"on_each_member's_sign": {"agree": 7, "disagree": 0}, "on_each_pair's_order": {"agree": 21, "disagree": 0}, "mean_difference": -25.3, "mean_absolute_difference_as_percent_of_the_mean_size": 5.6, "mean_absolute_difference_in_changes_between_members_as_percent_of_their_mean_size": 5.1}, "LDA against r²SCAN+rVV10": {"on_each_member's_sign": {"agree": 7, "disagree": 0}, "on_each_pair's_order": {"agree": 21, "disagree": 0}, "mean_difference": -3.4, "mean_absolute_difference_as_percent_of_the_mean_size": 0.7, "mean_absolute_difference_in_changes_between_members_as_percent_of_their_mean_size": 3.4}, "HSE06 against r²SCAN+rVV10": {"on_each_member's_sign": {"agree": 7, "disagree": 0}, "on_each_pair's_order": {"agree": 21, "disagree": 0}, "mean_difference": 2.36, "mean_absolute_difference_as_percent_of_the_mean_size": 2.7, "mean_absolute_difference_in_changes_between_members_as_percent_of_their_mean_size": 14.0}}}, {"quantity": "the barrier on the lowest free path found, in meV per formula unit", "methods_and_checks": ["DFT, from structures that the learned potential PET-MAD proposed. Each semilocal functional has its own relaxations, and any other method is a single point on those of r²SCAN+rVV10. A film is a bulk cell, strained from its own composition's stress-free wurtzite phase. A barrier is its top over the starting state, so it leaves out the larger climb from any lower structure on the way. On a free path the rows of atoms needn't reverse in step, so its barrier depends on the cell's size. The main method is r²SCAN+rVV10. The other methods have only the saddle that is highest in the main one. Barriers have no measured values. The nearest checks against measurements follow, for r²SCAN+rVV10. The steepest slope of a uniform reversal's energy against its polarisation, in stress-free cells, against alloy films' coercive fields: 4.0 times as large on 9 values (mark 50%). This missed our marks. In clamped AlScN it's 6 times. Films switch by nuclei and moving walls. That slope's relative changes, against those of coercive fields: the changes are 39% off; 12 of 14 go the right way. This met our marks."], "members": [{"member": "-3%", "r²SCAN+rVV10": 111.8, "r²SCAN": 105.0, "PBEsol": 104.9, "LDA": 112.9, "HSE06": 100.3}, {"member": "-2%", "r²SCAN+rVV10": 107.1, "r²SCAN": 99.9, "PBEsol": 99.4, "LDA": 107.3, "HSE06": 96.0}, {"member": "-1%", "r²SCAN+rVV10": 104.3, "r²SCAN": 98.0, "PBEsol": 97.4, "LDA": 104.5, "HSE06": 94.2}, {"member": "0%", "r²SCAN+rVV10": 101.7, "r²SCAN": 96.3, "PBEsol": 95.2, "LDA": 101.7, "HSE06": 94.0}, {"member": "1%", "r²SCAN+rVV10": 95.3, "r²SCAN": 90.4, "PBEsol": 89.4, "LDA": 95.6, "HSE06": 88.2}, {"member": "2%", "r²SCAN+rVV10": 87.0, "r²SCAN": 83.0, "PBEsol": 81.5, "LDA": 86.7, "HSE06": 81.8}, {"member": "3%", "r²SCAN+rVV10": 80.5, "r²SCAN": 77.1, "PBEsol": 75.3, "LDA": 80.3, "HSE06": 76.0}], "agreement": {"margin": 2.0, "all methods": {"on_each_member's_sign": {"agree": 7, "disagree": 0}, "on_each_pair's_order": {"agree": 18, "disagree": 0, "too_close_to_tell": 3}}, "r²SCAN against r²SCAN+rVV10": {"on_each_member's_sign": {"agree": 7, "disagree": 0}, "on_each_pair's_order": {"agree": 19, "disagree": 0, "too_close_to_tell": 2}, "mean_difference": -5.43, "mean_absolute_difference_as_percent_of_the_mean_size": 5.5, "mean_absolute_difference_in_changes_between_members_as_percent_of_their_mean_size": 12.9}, "PBEsol against r²SCAN+rVV10": {"on_each_member's_sign": {"agree": 7, "disagree": 0}, "on_each_pair's_order": {"agree": 20, "disagree": 0, "too_close_to_tell": 1}, "mean_difference": -6.37, "mean_absolute_difference_as_percent_of_the_mean_size": 6.5, "mean_absolute_difference_in_changes_between_members_as_percent_of_their_mean_size": 7.9}, "LDA against r²SCAN+rVV10": {"on_each_member's_sign": {"agree": 7, "disagree": 0}, "on_each_pair's_order": {"agree": 21, "disagree": 0}, "mean_difference": 0.186, "mean_absolute_difference_as_percent_of_the_mean_size": 0.3, "mean_absolute_difference_in_changes_between_members_as_percent_of_their_mean_size": 3.8}, "HSE06 against r²SCAN+rVV10": {"on_each_member's_sign": {"agree": 7, "disagree": 0}, "on_each_pair's_order": {"agree": 18, "disagree": 0, "too_close_to_tell": 3}, "mean_difference": -8.17, "mean_absolute_difference_as_percent_of_the_mean_size": 8.3, "mean_absolute_difference_in_changes_between_members_as_percent_of_their_mean_size": 25.0}}}, {"quantity": "the polarisation that reverses by the layered hexagonal structure, in μC/cm²", "methods_and_checks": ["DFT, from structures that the learned potential PET-MAD proposed. Each semilocal functional has its own relaxations, and any other method is a single point on those of r²SCAN+rVV10. A film is a bulk cell, strained from its own composition's stress-free wurtzite phase. The nearest checks against measurements follow, for r²SCAN+rVV10. The polarisation, against the remanent one of AlScN, AlBN, AlYN, AlGdN, GaScN and ZnMgO films: 7% off on 15 values (mark 10%); the changes are 37% off; 6 of 6 go the right way. This met our marks."], "members": [{"member": "-3%", "r²SCAN+rVV10": 136.9, "r²SCAN": 136.0, "PBEsol": 136.6, "LDA": 139.6}, {"member": "-2%", "r²SCAN+rVV10": 132.3, "r²SCAN": 131.5, "PBEsol": 132.1, "LDA": 134.9}, {"member": "-1%", "r²SCAN+rVV10": 127.7, "r²SCAN": 127.1, "PBEsol": 127.6, "LDA": 130.3}, {"member": "0%", "r²SCAN+rVV10": 123.2, "r²SCAN": 122.8, "PBEsol": 123.2, "LDA": 125.6}, {"member": "1%", "r²SCAN+rVV10": 118.7, "r²SCAN": 118.4, "PBEsol": 118.7, "LDA": 121.0}, {"member": "2%", "r²SCAN+rVV10": 114.3, "r²SCAN": 114.2, "PBEsol": 114.3, "LDA": 116.4}, {"member": "3%", "r²SCAN+rVV10": 109.9, "r²SCAN": 110.0, "PBEsol": 110.0, "LDA": 111.8}], "agreement": {"margin": 0.3, "all methods": {"on_each_member's_sign": {"agree": 7, "disagree": 0}, "on_each_pair's_order": {"agree": 21, "disagree": 0}}, "r²SCAN against r²SCAN+rVV10": {"on_each_member's_sign": {"agree": 7, "disagree": 0}, "on_each_pair's_order": {"agree": 21, "disagree": 0}, "mean_difference": -0.429, "mean_absolute_difference_as_percent_of_the_mean_size": 0.4, "mean_absolute_difference_in_changes_between_members_as_percent_of_their_mean_size": 3.7}, "PBEsol against r²SCAN+rVV10": {"on_each_member's_sign": {"agree": 7, "disagree": 0}, "on_each_pair's_order": {"agree": 21, "disagree": 0}, "mean_difference": -0.0714, "mean_absolute_difference_as_percent_of_the_mean_size": 0.1, "mean_absolute_difference_in_changes_between_members_as_percent_of_their_mean_size": 1.3}, "LDA against r²SCAN+rVV10": {"on_each_member's_sign": {"agree": 7, "disagree": 0}, "on_each_pair's_order": {"agree": 21, "disagree": 0}, "mean_difference": 2.37, "mean_absolute_difference_as_percent_of_the_mean_size": 1.9, "mean_absolute_difference_in_changes_between_members_as_percent_of_their_mean_size": 2.9}}}]}